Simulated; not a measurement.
{"material": "amorphous SiO₂/largely crystalline HfO₂ with an oxide layer of 50% Al and 50% Ga", "family": "dipole layers between amorphous silica and largely crystalline hafnia", "design": {"dopant": "Ga", "codopant": "Al", "share": 50}, "added_cations_1e14_per_cm2": {"Al": 3.63, "Ga": 3.63}, "method": "Learned potentials made this structure. NEP89 quenched the two films, and PET-MAD relaxed them, and then, with every mass set to 25 u, melted the middle of the stack at 5000 K, held it at 3200 K for 4.5 ps, cooled it to 1400 K in 9 ps and then to 100 K, and relaxed it. r²SCAN at 500 eV (PAW, Γ point, dipole correction) then relaxed it for up to 12 steps, towards 0.12 eV/Å. Atoms tagged 0 stayed where the potentials put them, and those tagged 2 moved as one body. The undoped stacks' and crystalline oxides' values were calculated beforehand in the DFT code, with the same PAW files. A threshold shift is the vacuum step of a blank, which is the same stack with a layer of HfO₂, less this stack's.", "check_against_measurements": "This method missed its check: for six elements, differences between mean shifts were 0.32 V off, where 0.25 was allowed and predicting no change gives 0.44. That supports a large change's direction, and not its size. The other quantities are unchecked. Measured with Al alone, in other stacks: +40 mV for each 10¹⁴/cm² (Suarez-Segovia et al., IEEE Electron Device Letters), and +0.12 V for 0.56 nm of its oxide (Zheng et al., IEEE Transactions on Electron Devices, 2022). No measured shift was compared for Ga.", "limits": "There is no silicon channel, gate metal or fixed charge, and the layer was put at the interface by hand. The potentials have no explicit long-range electrostatics. PET-MAD's energies favour large dipoles more than r²SCAN's do, so it probably exaggerates differences between layers. The slab's free faces can set its gap. The melt's height is fixed by an assumed volume for each oxide, which the added thickness mostly repeats.", "note": "This is one small glass. Its step scatters from glass to glass by 0.6 to 1.2 V, depending on the layer, so only the mean of many is a prediction. A state's shares are as the DFT code divides it among the atoms, and another division would give other shares.", "zero_of_the_shifts": "The blank only adds HfO₂ to HfO₂, which should shift nothing, yet its vacuum step lies 0.26 ± 0.05 V from that of the stack with no layer, for an unknown cause. So the zero of these shifts is unsure by about that much, and those from the blank were mostly more negative than the measured ones.", "threshold_shift_of_all_cells_V": {"mean": 0.173, "standard_error": 0.076, "cells": 128, "mean_from_the_stack_with_no_layer": 0.437}, "r2SCAN": {"vacuum_step_hafnia_less_silica_eV": -2.673, "slab_gap_eV": 2.934, "highest_filled_state_shares": {"O": 0.95, "Si": 0.03, "Hf": 0.0, "Al": 0.01, "Ga": 0.0}, "lowest_empty_state_shares": {"O": 0.43, "Si": 0.01, "Hf": 0.52, "Al": 0.0, "Ga": 0.03}, "threshold_shift_V": 1.666, "largest_force_left_eV_per_angstrom": 0.089, "dopants": {"Al": {"effective_coordination_number": 4.64, "oxygen_bond_angstrom": 1.824, "share_of_its_oxygens_on_Si": 0.44, "share_of_its_oxygens_on_Hf": 0.69}, "Ga": {"effective_coordination_number": 3.88, "oxygen_bond_angstrom": 1.861, "share_of_its_oxygens_on_Si": 0.62, "share_of_its_oxygens_on_Hf": 0.54}}, "Si_O_Si_bridges": 38, "oxygens_on_one_Si": 20, "O_O_bonds": 0}, "structure_from_the_learned_potentials": {"cell_angstrom": [10.5, 10.5, 29.0], "elements": "O Si O Si O O O O O O Si O Si O O O O Si O Si O O O Si O O Si O O O O Si Si Si O O Si O Si O O O O O O O Si Si Si O Si O Si Si O Si O O O O Si O Si Si O O O O O O Si O O Hf O O Hf Hf Hf Hf O Hf O O Hf O Hf Hf Hf Hf O Hf O O O Hf O O Hf Hf O O O O O O O O O O O Hf Hf O O O O O Hf O Hf Hf O Hf Hf O O O Hf O O O O O O O Hf O O O O O O O Al O O O O Al Ga Ga Ga O O O Al Ga O O O O O Al", "tags": "01110011101001001010010001100110000011100011000111010000011110111111101121121222211212222111122112211222212212121121222121121112222112111112121111111111111111111111", "positions_angstrom": [[3.092, 1.121, 7.844], [1.831, 9.406, 11.33], [5.095, 5.808, 10.411], [7.596, 8.526, 11.146], [2.183, 6.984, 6.053], [3.866, 6.94, 8.094], [1.734, 2.409, 9.58], [1.53, 7.948, 10.753], [3.654, 1.703, 11.206], [9.058, 6.115, 8.762], [4.409, 0.812, 16.572], [5.565, 9.463, 7.686], [1.804, 0.98, 8.81], [0.048, 5.832, 10.712], [3.583, 2.873, 6.03], [0.832, 9.074, 6.692], [9.656, 2.495, 10.684], [8.568, 6.41, 7.252], [1.831, 10.325, 9.947], [7.041, 9.083, 8.248], [3.903, 4.361, 8.327], [2.276, 8.158, 15.421], [1.005, 6.893, 8.365], [4.42, 4.039, 6.813], [9.868, 6.897, 6.363], [6.59, 8.558, 12.412], [6.348, 2.462, 12.161], [9.535, 0.22, 5.684], [8.294, 2.97, 8.313], [1.178, 1.704, 12.082], [9.99, 3.337, 13.384], [8.001, 0.454, 6.216], [0.483, 0.132, 6.418], [3.167, 1.306, 6.239], [6.786, 10.088, 5.478], [8.024, 4.979, 6.629], [2.56, 4.623, 13.046], [8.169, 7.001, 11.131], [8.979, 5.882, 10.33], [7.524, 7.674, 7.494], [7.779, 2.079, 6.038], [0.487, 0.898, 7.865], [6.796, 8.853, 9.793], [0.995, 3.822, 16.236], [7.997, 10.326, 7.746], [5.934, 3.531, 7.02], [3.774, 6.914, 6.449], [8.289, 3.013, 9.971], [2.259, 2.447, 11.104], [3.319, 9.424, 12.02], [7.532, 3.424, 6.962], [3.783, 5.655, 12.761], [3.947, 5.738, 9.2], [5.308, 9.598, 6.089], [4.627, 8.132, 5.738], [0.841, 7.464, 6.841], [4.285, 0.281, 5.672], [7.099, 2.21, 10.725], [8.498, 6.07, 14.299], [0.763, 9.661, 12.488], [10.174, 2.215, 12.194], [4.343, 5.45, 5.985], [1.252, 6.623, 9.94], [5.166, 5.279, 11.993], [8.143, 4.525, 10.548], [5.313, 3.672, 11.912], [2.189, 3.95, 11.641], [2.578, 5.751, 10.01], [9.242, 1.102, 12.969], [1.712, 0.873, 5.607], [1.181, 7.81, 16.515], [7.253, 3.031, 13.459], [3.737, 3.119, 21.515], [7.064, 7.603, 14.055], [5.929, 1.036, 17.054], [8.937, 8.365, 23.469], [8.817, 9.652, 15.984], [10.234, 3.114, 23.098], [2.323, 8.367, 21.997], [4.986, 3.115, 23.099], [6.458, 10.115, 21.707], [6.656, 8.106, 18.049], [4.313, 0.056, 15.121], [8.986, 6.614, 21.512], [9.304, 10.038, 19.449], [8.937, 1.367, 23.469], [10.234, 6.614, 23.097], [10.235, 10.114, 23.098], [7.571, 1.365, 21.994], [1.458, 5.166, 17.686], [2.658, 8.474, 19.925], [6.927, 4.82, 17.951], [4.594, 7.64, 17.082], [8.986, 10.114, 21.512], [3.688, 8.368, 23.473], [10.208, 4.981, 14.798], [7.762, 8.185, 19.882], [3.688, 4.871, 23.474], [2.322, 4.868, 21.998], [3.819, 7.051, 19.069], [8.81, 9.53, 11.233], [0.878, 4.865, 23.52], [3.688, 1.368, 23.472], [8.938, 4.866, 23.47], [1.209, 6.617, 21.709], [3.56, 2.225, 16.883], [8.988, 3.115, 21.511], [6.131, 8.364, 23.517], [10.247, 1.281, 19.158], [6.459, 3.114, 21.709], [7.934, 4.847, 19.854], [4.985, 10.114, 23.099], [3.818, 2.912, 19.415], [2.004, 7.137, 17.858], [6.13, 1.364, 23.52], [5.846, 1.029, 12.694], [1.208, 3.115, 21.71], [1.209, 10.117, 21.709], [7.572, 4.865, 21.994], [7.748, 1.388, 19.863], [2.321, 1.366, 21.998], [9.235, 6.663, 19.468], [0.353, 6.366, 16.274], [7.571, 8.365, 21.994], [3.734, 10.191, 19.45], [2.852, 4.839, 19.309], [5.553, 3.468, 18.598], [3.737, 10.116, 21.514], [4.985, 6.614, 23.098], [6.458, 6.614, 21.707], [3.737, 6.618, 21.514], [5.673, 6.196, 18.738], [8.094, 6.579, 17.802], [0.88, 8.365, 23.522], [7.925, 2.989, 17.943], [2.54, 1.414, 19.853], [9.244, 2.956, 19.41], [5.064, 1.253, 19.53], [7.107, 8.425, 15.98], [0.88, 1.364, 23.522], [3.313, 5.09, 16.485], [6.13, 4.864, 23.52], [5.131, 8.69, 19.308], [10.306, 8.318, 19.423], [9.586, 9.848, 12.727], [8.049, 9.757, 17.922], [3.097, 3.403, 14.005], [8.816, 1.003, 15.551], [6.237, 5.101, 15.894], [6.517, 1.826, 18.537], [4.287, 0.366, 12.211], [3.966, 8.788, 15.547], [2.793, 3.426, 15.737], [5.007, 7.5, 14.6], [10.403, 4.828, 18.943], [3.58, 10.212, 17.472], [7.271, 4.669, 14.395], [4.683, 6.154, 15.858], [8.584, 3.812, 15.382], [0.081, 8.973, 16.679], [8.794, 8.943, 14.056], [6.344, 5.704, 13.09], [1.31, 5.38, 13.721], [8.697, 2.286, 14.386]]}, "structure_after_r2SCAN": {"cell_angstrom": [10.5, 10.5, 29.0], "elements": "O Si O Si O O O O O O Si O Si O O O O Si O Si O O O Si O O Si O O O O Si Si Si O O Si O Si O O O O O O O Si Si Si O Si O Si Si O Si O O O O Si O Si Si O O O O O O Si O O Hf O O Hf Hf Hf Hf O Hf O O Hf O Hf Hf Hf Hf O Hf O O O Hf O O Hf Hf O O O O O O O O O O O Hf Hf O O O O O Hf O Hf Hf O Hf Hf O O O Hf O O O O O O O Hf O O O O O O O Al O O O O Al Ga Ga Ga O O O Al Ga O O O O O Al", "tags": "01110011101001001010010001100110000011100011000111010000011110111111101121121222211212222111122112211222212212121121222121121112222112111112121111111111111111111111", "positions_angstrom": [[3.092, 1.121, 7.844], [1.904, 9.427, 11.343], [5.136, 5.836, 10.35], [7.628, 8.589, 11.083], [2.183, 6.984, 6.053], [3.866, 6.94, 8.094], [1.807, 2.39, 9.607], [1.584, 7.971, 10.76], [3.675, 1.648, 11.4], [9.058, 6.115, 8.762], [4.395, 0.893, 16.211], [5.565, 9.463, 7.686], [1.804, 0.98, 8.81], [0.063, 5.882, 10.723], [3.583, 2.873, 6.03], [0.832, 9.074, 6.692], [9.705, 2.53, 10.594], [8.568, 6.41, 7.252], [1.871, 10.335, 9.955], [7.041, 9.083, 8.248], [3.903, 4.361, 8.327], [2.198, 8.232, 15.248], [1.005, 6.893, 8.365], [4.42, 4.039, 6.813], [9.868, 6.897, 6.363], [6.603, 8.684, 12.33], [6.354, 2.473, 12.106], [9.535, 0.22, 5.684], [8.294, 2.97, 8.313], [1.187, 1.76, 12.104], [9.974, 3.43, 13.261], [8.001, 0.454, 6.216], [0.483, 0.132, 6.418], [3.167, 1.306, 6.239], [6.786, 10.088, 5.478], [8.024, 4.979, 6.629], [2.63, 4.631, 12.958], [8.211, 7.062, 11.139], [8.997, 5.915, 10.331], [7.524, 7.674, 7.494], [7.779, 2.079, 6.038], [0.487, 0.898, 7.865], [6.768, 8.831, 9.772], [0.954, 3.843, 16.078], [7.997, 10.326, 7.746], [5.934, 3.531, 7.02], [3.774, 6.914, 6.449], [8.306, 3.046, 9.95], [2.323, 2.417, 11.13], [3.347, 9.45, 12.104], [7.532, 3.424, 6.962], [3.852, 5.67, 12.73], [3.947, 5.738, 9.2], [5.308, 9.598, 6.089], [4.627, 8.132, 5.738], [0.841, 7.464, 6.841], [4.285, 0.281, 5.672], [7.133, 2.217, 10.695], [8.527, 6.15, 14.127], [0.779, 9.707, 12.452], [10.189, 2.277, 12.109], [4.343, 5.45, 5.985], [1.276, 6.659, 9.939], [5.204, 5.294, 11.9], [8.17, 4.55, 10.57], [5.329, 3.69, 11.833], [2.266, 3.956, 11.568], [2.595, 5.775, 10.027], [9.243, 1.176, 12.878], [1.712, 0.873, 5.607], [1.123, 7.865, 16.354], [7.275, 3.114, 13.362], [3.721, 3.108, 21.189], [7.055, 7.653, 13.889], [5.918, 1.172, 16.614], [8.921, 8.354, 23.143], [8.784, 9.74, 15.782], [10.218, 3.103, 22.772], [2.307, 8.356, 21.671], [4.97, 3.104, 22.773], [6.442, 10.104, 21.381], [6.624, 8.095, 17.776], [4.15, 0.176, 14.722], [8.97, 6.603, 21.186], [9.302, 10.013, 19.144], [8.921, 1.356, 23.143], [10.218, 6.603, 22.771], [10.219, 10.103, 22.772], [7.555, 1.354, 21.668], [1.433, 5.203, 17.482], [2.64, 8.494, 19.612], [6.907, 4.817, 17.648], [4.556, 7.617, 16.851], [8.97, 10.103, 21.186], [3.672, 8.357, 23.147], [10.199, 5.064, 14.609], [7.75, 8.178, 19.581], [3.672, 4.86, 23.148], [2.306, 4.857, 21.672], [3.824, 7.036, 18.808], [8.831, 9.609, 11.115], [0.862, 4.854, 23.194], [3.672, 1.357, 23.146], [8.922, 4.855, 23.144], [1.193, 6.606, 21.383], [3.482, 2.213, 16.716], [8.972, 3.104, 21.185], [6.115, 8.353, 23.192], [10.231, 1.263, 18.874], [6.443, 3.103, 21.383], [7.903, 4.838, 19.544], [4.969, 10.103, 22.773], [3.8, 2.888, 19.063], [1.98, 7.161, 17.648], [6.114, 1.354, 23.194], [5.906, 1.077, 12.738], [1.193, 3.104, 21.384], [1.193, 10.106, 21.383], [7.556, 4.854, 21.668], [7.716, 1.406, 19.555], [2.305, 1.355, 21.672], [9.21, 6.644, 19.158], [0.296, 6.428, 16.118], [7.555, 8.354, 21.668], [3.717, 10.174, 19.112], [2.794, 4.802, 19.092], [5.54, 3.464, 18.313], [3.721, 10.105, 21.188], [4.969, 6.603, 22.772], [6.442, 6.603, 21.381], [3.722, 6.607, 21.188], [5.663, 6.178, 18.482], [8.065, 6.584, 17.498], [0.864, 8.354, 23.196], [7.903, 2.982, 17.64], [2.54, 1.373, 19.531], [9.224, 2.939, 19.092], [5.055, 1.216, 19.137], [7.054, 8.515, 15.771], [0.864, 1.353, 23.196], [3.295, 5.118, 16.312], [6.114, 4.853, 23.194], [5.11, 8.677, 19.058], [10.289, 8.288, 19.16], [9.607, 9.929, 12.603], [7.954, 9.818, 17.694], [3.185, 3.403, 13.902], [8.841, 1.099, 15.444], [6.194, 5.178, 15.648], [6.512, 1.829, 18.182], [4.256, 0.398, 12.58], [3.891, 8.852, 15.349], [2.727, 3.461, 15.587], [4.957, 7.606, 14.391], [10.368, 4.83, 18.711], [3.725, 10.148, 17.069], [7.301, 4.746, 14.222], [4.616, 6.193, 15.566], [8.592, 3.923, 15.27], [0.029, 9.042, 16.545], [8.808, 9.0, 13.909], [6.388, 5.767, 12.947], [1.396, 5.39, 13.657], [8.702, 2.375, 14.279]]}, "run_times": ["melt and quench of 2 cells with the learned potential PET-MAD, 64 runs (164 atoms): 2,013 to 5,082 s each on 4 vCPUs (AMD EPYC, Intel Xeon).", "r²SCAN relaxation, 128 runs (164 atoms): 107 to 628 s each on 16 vCPUs (AMD EPYC, Intel Xeon).", "HSE06 single point, 4 runs (164 atoms): 346 to 918 s each on 16 vCPUs (AMD EPYC, Intel Xeon)."]}